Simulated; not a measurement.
{"formula": "AgCu2PSe4", "space_group": "I-42m", "property": "surface energy and band edges", "of": {"face": "(1 0 1)", "termination": "half a plane of Ag, with Se at 0.75 Å beneath it as cut"}, "method": {"name": "r²SCAN on a slab, with HSE06 for the band edges that are marked so", "program": "dft", "known_error": "In our tests on ten faces, ionisation energies were on average 0.4 eV off in HSE06 and 0.8 in r²SCAN, and up to 1.1 and 1.7 too low (MgO), and seven faces' affinities 0.3 and 0.4 eV off on average, and up to 0.9 and 1.2; the surface energy is untested."}, "notes": ["The cut leaves half of one plane on each side, and a face that ends in a whole plane can have very different values.", "The cut breaks 5.8 Ag–Se (2.65 Å) and 5.8 Cu–Se (2.40 Å) bonds per nm², for the two new faces together.", "The slab is bare and stoichiometric. A learned potential (PET-OMat) chose its cut and starting positions, from which r²SCAN relaxed it, with its middle held. A reconstruction may have been missed.", "The remaining notes are on the crystal's structure and ground state.", "r²SCAN puts Cu's and Ag's filled d levels too high, so such a compound's gap is typically 0.6 to 1.1 eV too narrow, and can close."], "caution": "Some of these results are doubtful; see the notes after them.", "values": {"surface_energy_J_per_m2": 0.31, "ionisation_energy_eV": 4.77, "electron_affinity_eV": 4.23, "ionisation_energy_hse06_eV": 5.21, "electron_affinity_hse06_eV": 3.95, "gap_at_face_eV": 0.53, "tensile_surface_stress_averaged_over_directions_N_per_m": -0.6, "outer_atoms_move_out_from_slab_middle_A": {"Ag": -1.06}}, "structure": {"cell": {"a": 5.788, "c": 10.389}, "sites": [["Ag", "2a", 0, 0, 0], ["Cu", "4d", 0, 0.5, 0.25], ["P", "2b", 0, 0, 0.5], ["Se", "8i", 0.2214, 0.2214, 0.3693]], "relaxed_in": "r²SCAN", "starting_structure": "a calculated one from the Alexandria database", "slab": {"atoms": 64, "thickness_A": 20.2, "surface_cell": {"a": 5.79, "b": 11.89, "gamma": 90.0}}}, "ground_state": {"method": "r²SCAN", "program": "dft", "energy_above_hull_meV_per_atom": 0, "magnetic_order": "none"}, "notes_on_the_results": {"notes": ["Relaxing moves Ag atoms by up to 1.2 Å, so the values are of a face that has rearranged, and may no longer end as it was cut."]}, "run_times": {"this_property": ["The learned potential PET-OMat, first guess at the structure, which DFT may not use (8 atoms): 10 s on 4 vCPUs (AMD EPYC).", "The learned potential PET-OMat, screening and relaxations of candidate slabs, 3 runs (at most 128 atoms): from 42 s (1 face) to 4.2 min (13 faces) on 16 vCPUs (Intel Xeon), summing to 5.9 min.", "r²SCAN relaxation in a fixed cell, 7 runs (cell with vacuum): from 25 s (24 atoms, 16 k-points, 5 steps) to 2.1 min (64 atoms, 8 k-points, 6 steps) on 16 vCPUs (AMD EPYC), summing to 7.3 min.", "r²SCAN single point, 7 runs: from 19 s (8 atoms, 175 k-points) to 1.7 min (8 atoms, 1,296 k-points) on 4 vCPUs (AMD EPYC), summing to 5.5 min.", "r²SCAN single point, 12 runs: from 22 s (32 atoms, 25 k-points, cell with vacuum) to 7.4 min (80 atoms, 45 k-points, cell with vacuum) on 16 vCPUs (AMD EPYC), summing to 21 min.", "r²SCAN single point with band energies, 2 runs (cell with vacuum): 46 s (32 atoms, 25 k-points, bands at 28 k-points) and 2.9 min (64 atoms, 15 k-points, bands at 18 k-points) on 16 vCPUs (AMD EPYC).", "r²SCAN single point with band energies (8 atoms, 5×5×5 k-mesh, bands at 1 k-point): 9 s on 4 vCPUs (AMD EPYC).", "HSE06 single point with band energies (8 atoms, 5×5×5 k-mesh, bands at 4 k-points): 52 s on 16 vCPUs (AMD EPYC).", "HSE06 single point, 2 runs (24 atoms, cell with vacuum): 4.6 min (9 k-points) and 19 min (16 k-points) on 16 vCPUs (AMD EPYC).", "HSE06 single point (48 atoms, 6 k-points, cell with vacuum): 41 min on 32 vCPUs (AMD EPYC).", "Together these used 39 vCPU-hours.", "These runs were for 4 cuts of its faces together."]}}